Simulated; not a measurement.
{"formula": "Zn2GeO4", "space_group": "R-3", "property": "the band gap in LAK, TASK, mTASK or HLE17, semilocal stand-ins for a hybrid", "method": {"name": "a meta-GGA made for gaps, starting from the crystal as relaxed in r²SCAN", "program": "VASP 6.6.1", "settings": {"functional": "TASK"}, "run_in": "TASK", "in_general": "Each meta-GGA is self-consistent on the ground state's structure and magnetic order, without spin–orbit coupling. Against measured gaps, our mean signed errors for s–p semiconductors and for insulators over 4.5 eV were: TASK +0.1 and −0.5 eV, mTASK +0.4 and +0.5, LAK −0.2 and −2.4, HLE17 −0.3 and −1.7, and r²SCAN −0.6 and −2.5. All were low for oxides with empty d shells, and TASK averaged −0.7 in oxides and fluorides. VASP gives the levels, and our own scripts find the band edges. Any check in GPAW calls Libxc through a wrapper of our own for LAK and HLE17, and makes some of its PAW files afresh."}, "values": {"band_gap_in_TASK_in_eV": 3.89, "excess_of_the_least_direct_gap_over_the_band_gap_in_TASK_in_eV": 0}, "structure": {"cell": {"a": 14.249, "c": 9.516}, "sites": [["Zn", "18f", 0.0215, 0.2117, 0.0843], ["Zn", "18f", 0.0243, 0.2152, 0.4172], ["Ge", "18f", 0.0196, 0.2143, 0.7498], ["O", "18f", 0.0027, 0.3279, 0.7485], ["O", "18f", 0.0842, 0.2088, 0.9037], ["O", "18f", 0.0877, 0.2106, 0.5976], ["O", "18f", 0.1015, 0.2142, 0.2501]], "relaxed_in": "r²SCAN", "starting_structure": "a measured one from the Crystallography Open Database"}, "notes_on_the_results": {"notes": ["Band gap in TASK, by VASP, on the structure that r²SCAN gave: 3.89 eV, direct, at Γ.", "Band gap in r²SCAN itself, by our DFT code in the ground state: 2.73 eV, direct, at Γ."]}, "run_times": {"this_calculation": ["VASP, TASK ground state and band-edge search (42 atoms, 3×3×3 k-mesh): 37 min on 16 vCPUs (AMD EPYC)."]}}